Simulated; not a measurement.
{"formula": "RbC3O3", "space_group": "C2/m", "property": "lattice thermal conductivity", "of": {"temperature_K": 300}, "method": {"name": "the phonons' Boltzmann equation with three-phonon, four-phonon and isotope scattering, and wave-like tunnelling between branches, on forces from r²SCAN", "program": "The DFT code, phono3py 4.13 and FourPhonon 1.3, with our own scripts for the force constants", "known_error": "In our tests near 300 K, some in PBEsol, crystals that were too anharmonic for this method or had imaginary modes came out at 0.3 to 4 times the measured value."}, "notes": ["Wavevectors q are in the reciprocal axes of the conventional cell.", "The remaining notes are on the crystal's structure and ground state.", "The gap in r²SCAN is typically 20 to 30% too narrow, by our tests."], "caution": "Some of these results are doubtful; see the notes after them.", "structure": {"cell": {"a": 12.476, "b": 8.4, "c": 3.765, "beta": 97.91}, "sites": [["Rb", "4i", 0.1621, 0, 0.5859], ["C", "4g", 0, 0.3232, 0], ["C", "8j", 0.0891, 0.4119, 0.8689], ["O", "4g", 0, 0.1754, 0], ["O", "8j", 0.1643, 0.3395, 0.7573]], "relaxed_in": "r²SCAN", "starting_structure": "a measured one from the Crystallography Open Database"}, "values": {"conductivity_W_per_m_K": null}, "ground_state": {"method": "r²SCAN", "program": "dft", "energy_above_hull_meV_per_atom": 264, "magnetic_order": "none"}, "notes_on_the_results": {"notes": ["The conductivity isn't settled, since the calculation gives its phonons a mean width of 28.8% of their frequencies, counting none as over 100%, which is too wide for the method, whose limit is 8%. That width may be the method's error, since the crystal has stiff bonds, with phonons up to 1673 cm⁻¹, and where such bonds swing, as in a molecular ion, this method can overstate four-phonon scattering. Without four-phonon scattering, whose calculated rates are unsure once they are so high, the mean width would be 5.5%. The fitted force constants give no imaginary phonon.", "The solution itself came to 0.51 W/(m K), as a mean over directions. That and the figures below may be far off, and count as no values. In our tests, crystals that were too anharmonic mostly came out at 0.4 to 0.9 times their measured conductivities, but CuI at 4 times. The force constants were fitted to the forces in 100 randomly displaced supercells, with Born charges found by perturbation theory with r²SCAN.", "By direction, the solution came to 0.60 W/(m K) along a, 0.63 along b and 0.37 along c, and its principal values are 0.20, 0.63 and 0.71. The lowest lies 27° from the normal to a and b.", "The heat capacity is 1.79 MJ/(m³ K). In displacements as large as classical thermal motion's, the cubic forces are 13% of the harmonic ones. The strongest bonds set that figure, which says little of a loosely held atom. Over all the modes, most of which carry little heat, the phonons' widths are on average 28.8% of their frequencies, and would be 5.5% without four-phonon scattering. Four-phonon collisions make 50% of the scattering of those that carry the heat.", "Half of the heat is carried by phonons below 36 cm⁻¹, and nine tenths below 104, in a spectrum that reaches 1673 and whose widest gap runs from 861 to 1063. Half is carried by free paths of over 1.8 nm, in modes that hold 0.99% of the heat capacity. Half is carried by phonons that are faster than 2.0 km/s, and half by those that live longer than 1.0 ps. These medians follow whichever modes still carry the heat, so more scattering can raise them. Those figures are of the mean over directions. In the worst one, half of the heat is carried by modes that hold 0.55% of the heat capacity, and the carriers' velocities have a median component that way of 1.2 km/s, and their lifetimes a median of 1.0 ps. In the best, those are 0.32%, 1.8 km/s and 1.9 ps.", "By frequency, in steps of 20 cm⁻¹ from zero, the shares of the heat are 27, 27, 21, 9, 6, 4 and 2%, with 5% above 140. By branch, counted from the lowest at each wavevector, the first 6 carry 20, 34, 16, 5, 4 and 2%, and the other 36 together 19%.", "These are the 8 modes with the largest shares of the heat on this mesh of 650 wavevectors, each with its number of equivalent wavevectors, its frequency, speed and lifetime, and their joint share: branch 3 at q = (1/5, 0, 0), ×2, 20 cm⁻¹, 4.0 km/s, 6.2 ps, 4.8%; branch 3 at q = (0, 0, 1/13), ×2, 19 cm⁻¹, 2.9 km/s, 7.0 ps, 3.9%; branch 2 at q = (0, 1/5, 0), ×2, 19 cm⁻¹, 2.3 km/s, 7.7 ps, 3.5%; branch 1 at q = (0, 0, 1/13), ×2, 10 cm⁻¹, 2.1 km/s, 11 ps, 3.4%; branch 2 at q = (0, 1/5, 1/13), ×4, 23 cm⁻¹, 2.4 km/s, 4.1 ps, 2.9%; branch 3 at q = (1/5, 0, −1/13), ×2, 33 cm⁻¹, 4.0 km/s, 2.6 ps, 2.5%; branch 2 at q = (1/5, 1/5, 0), ×4, 23 cm⁻¹, 2.3 km/s, 3.3 ps, 2.2%; branch 2 at q = (1/5, 0, −1/13), ×2, 18 cm⁻¹, 2.2 km/s, 7.0 ps, 1.9%. The modes nearest Γ also stand for the longer waves that the mesh misses, so their shares, and those of the lowest frequencies, depend on the mesh. The four-phonon rates are sampled at random, so the lifetime and share of a mode that is scattered mostly that way can be far off.", "It would be 81% higher without four-phonon scattering, the same with one isotope of each element, and the same by relaxation times, which treat every collision as resisting the flow. Tunnelling between modes gives 65% of it, or 0.33 W/(m K), which is left out of the shares of the heat above. Our own correction for the longest sound waves, which phono3py's mesh samples poorly, gives 5% of the conductivity. In grains of 100 nm, whose walls scatter every phonon, it is 0.50 W/(m K), or 98% as much. That includes 0.33 W/(m K) of tunnelling, which was calculated again with the walls' scattering added to the modes' widths. Of the heat in those grains, tunnelling aside, half is carried below 38 cm⁻¹ and nine tenths below 106, and the lowest three branches carry 67%. With tunnelling, the conductivity within such a grain is 0.59 W/(m K) along a, 0.62 along b and 0.35 along c. Tunnelling isn't calculated again for the mean values without four-phonon scattering and with one isotope of each element, but is held at 0.33 W/(m K).", "By the fitted force constants, the lowest optical mode at Γ is 43 cm⁻¹, moving the atoms mostly along c, with 100% of its kinetic energy on Rb; and the lowest mode of the waves that double the cell, at q = (1/2, 1/2, 0), is 30 cm⁻¹, with 81% of its kinetic energy on Rb and 16% on O. Under 40 cm⁻¹ the fit can be off by tens of cm⁻¹, and can hide a weak instability. A mode can be low because its atoms are heavy, so these shares needn't show which atom is held most loosely.", "At 300 K its phonons are strongly damped. Heat then also shifts their frequencies, which is left out, and can change the value by a third or more. The widths and the four-phonon share may be too high, and the conductivity too low, since the crystal has stiff bonds, with phonons up to 1673 cm⁻¹, and where such bonds swing, as in a molecular ion, this method can overstate four-phonon scattering.", "A separate calculation of its harmonic spectrum, by frozen waves, found no imaginary mode at its own wavevectors."]}, "run_times": {"this_property": ["Drawing of randomly displaced supercells: 2 s on 4 vCPUs (Intel Xeon).", "r²SCAN single point, 94 runs: from 4 s (42 atoms, 12 k-points) to 19 s (70 atoms, 12 k-points) on 16 vCPUs (AMD EPYC), summing to 16 min.", "r²SCAN single point, 10 runs (42 atoms): from 12 s (2×2×2 k-mesh) to 15 s (10 k-points) on 4 vCPUs (AMD EPYC), summing to 2.2 min.", "r²SCAN DFPT permittivity and Born charges with their ground state (14 atoms, 112 k-points, further k-points of its own for the field's response): 11 s on 16 vCPUs (AMD EPYC).", "phono3py and FourPhonon, phonon Boltzmann transport with three-phonon scattering and randomly sampled four-phonon processes, after a fit of force constants to given forces (14 atoms, 650 three-phonon q-points): 5.7 min on 16 vCPUs (AMD EPYC).", "Together these used 6.0 vCPU-hours."]}}